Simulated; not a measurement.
{"formula": "CsAlF4·2H2O", "space_group": "C2/c", "property": "Seebeck coefficient against doping and temperature", "of": {"carriers": "electrons"}, "method": {"name": "Boltzmann equation at a constant relaxation time, on HSE06's bands with spin–orbit coupling, as our own script fitted them to its levels and r²SCAN's", "program": "The DFT code and BoltzTraP2 26.3.1", "known_error": "In our only tests with gaps over 1 eV in r²SCAN, on three oxides and TiCoSb, whose gaps reach 2.2 eV, it fell short of all 14 measured coefficients, typically by a third."}, "notes": ["BoltzTraP2 interpolated the bands from 129 k-points that symmetry leaves distinct, and misses further points near the edges by about 1 meV.", "Each mass is that of one parabolic band with as many electrons and the same conductivity or Seebeck coefficient.", "The values without an axis are for grains of all orientations side by side. In so low a symmetry the axes are the conductivity's principal ones, which are found anew at each doping and temperature.", "While one sign of carrier conducts, the coefficient depends on how the relaxation time changes with energy, and not on its length. The second set of values has scattering in proportion to the density of states, which in doped crystals missed measurements by more, nearly always falling short, and sometimes had the wrong sign.", "The highest power factor is sought among the dopings of 10¹⁷ to 10²¹ per cm³ that give the coefficient the carriers' own sign, and leave the Fermi level within 0.5 eV of the gap.", "Doping only moves the Fermi level in the static crystal's bands, which is crude at 10²¹ per cm³. Phonon drag and polarons are left out, and whether the crystal can be so doped or so heated isn't calculated.", "The remaining notes are on the crystal's structure and ground state.", "The gap in r²SCAN is typically 20 to 30% too narrow, by our tests."], "caution": "Some of these results are doubtful; see the notes after them.", "values": {"net_doping_per_cm3": [1e+18, 1e+19, 1e+20, 1e+21], "seebeck_coefficient_microvolt_per_K": {"300 K": [-405, -214, -69, null], "600 K": [-494, -299, -124, null], "900 K": [-547, -350, -166, null]}, "seebeck_coefficient_with_scattering_by_density_of_states_microvolt_per_K": {"300 K": [-356, -172, -45, null], "600 K": [-447, -253, -89, null], "900 K": [-499, -303, -124, null]}, "seebeck_coefficient_by_axis_microvolt_per_K": {"best conducting": {"300 K": [-405, -214, -69, null], "600 K": [-495, -299, -124, null], "900 K": [-548, -351, -167, null]}, "second": {"300 K": [-404, -214, -69, null], "600 K": [-494, -299, -124, null], "900 K": [-547, -350, -166, null]}, "third": {"300 K": [-404, -213, -68, null], "600 K": [-494, -298, -124, null], "900 K": [-547, -350, -166, null]}}, "conductivity_over_relaxation_time_1e18_per_ohm_m_s": {"300 K": [0.056, 0.55, 5.4, null], "600 K": [0.055, 0.54, 5.3, null], "900 K": [0.053, 0.53, 5.2, null]}, "conductivity_over_relaxation_time_by_axis_1e18_per_ohm_m_s": {"best conducting": {"300 K": [0.059, 0.59, 5.8, null], "600 K": [0.058, 0.58, 5.7, null], "900 K": [0.057, 0.57, 5.6, null]}, "second": {"300 K": [0.056, 0.56, 5.4, null], "600 K": [0.055, 0.55, 5.3, null], "900 K": [0.054, 0.53, 5.2, null]}, "third": {"300 K": [0.052, 0.52, 5.0, null], "600 K": [0.051, 0.51, 4.9, null], "900 K": [0.05, 0.5, 4.9, null]}}, "fermi_level_above_the_conduction_band_bottom_eV": {"300 K": [-0.06, 0.01, 0.15, null], "600 K": [-0.17, -0.04, 0.14, null], "900 K": [-0.3, -0.12, 0.11, null]}, "conductivity_mass_in_electron_masses": {"300 K": [0.51, 0.51, 0.52, null], "600 K": [0.52, 0.52, 0.53, null], "900 K": [0.53, 0.53, 0.54, null]}, "seebeck_mass_in_electron_masses": {"300 K": [0.5, 0.5, 0.51, null], "600 K": [0.5, 0.5, 0.51, null], "900 K": [0.51, 0.51, 0.51, null]}, "highest_power_factor_over_relaxation_time_1e10_W_per_m_K2_s": {"300 K": 3.0, "600 K": 8.2, "900 K": 15}, "doping_at_that_power_factor_per_cm3": {"300 K": 3e+19, "600 K": 9e+19, "900 K": 2e+20}, "seebeck_coefficient_at_that_power_factor_microvolt_per_K": {"300 K": -130, "600 K": -132, "900 K": -134}, "gap_of_these_bands_eV": 8.64}, "structure": {"cell": {"a": 11.498, "b": 6.65, "c": 8.828, "beta": 123.4}, "sites": [["Cs", "4e", 0, 0.2269, 0.25], ["Al", "4c", 0.25, 0.25, 0], ["O", "8f", 0.1425, 0.3423, 0.7517], ["H", "8f", 0.0548, 0.2731, 0.6623], ["H", "8f", 0.1829, 0.4054, 0.689], ["F", "8f", 0.092, 0.1695, 0.9757], ["F", "8f", 0.2313, 0.4964, 0.0709]], "relaxed_in": "r²SCAN", "starting_structure": "a calculated one from the Materials Project"}, "ground_state": {"method": "r²SCAN", "program": "dft", "energy_above_hull_meV_per_atom": 0, "magnetic_order": "none"}, "notes_on_the_results": {"notes": ["The bands are r²SCAN's, corrected by a fit to HSE06's own levels at 37 k-points. Near the edges the fit misses a point that is left out of it by about 8 meV, on average.", "The bands have a gap of 8.64 eV, against a gap of 7.33 eV in r²SCAN with spin–orbit coupling.", "Within 0.3 eV of their bottom, the conduction bands have minima at Γ (one valley). Near the valence band's top the fit misses one of HSE06's own levels by 36 meV.", "A null Seebeck coefficient at one doping is where the Fermi level would lie over 0.5 eV beyond the gap, which wasn't calculated."]}, "run_times": {"this_property": ["r²SCAN+SOC single point with band energies, 5 runs (24 atoms, 36 k-points): from 8 s (bands at 4 k-points) to 41 s (bands at 82 k-points) on 16 vCPUs (AMD EPYC), summing to 1.8 min.", "Gaussian-process model of a hybrid's correction to the bands, 3 runs: 1 to 2 s each on 4 vCPUs (AMD EPYC), summing to 5 s.", "HSE06+SOC single point with band energies, 2 runs (24 atoms, 16 k-points, light settings): 68 s (bands at 12 k-points) and 1.7 min (bands at 18 k-points) on 16 vCPUs (AMD EPYC).", "BoltzTraP2, band interpolation and Boltzmann transport (24 atoms, 16 bands, 129 irreducible k-points): 7 s on 4 vCPUs (AMD EPYC).", "BoltzTraP2, band interpolation and search for valleys (24 atoms, 16 bands, 129 irreducible k-points): 3 s on 4 vCPUs (AMD EPYC).", "Together these used 76 vCPU-minutes."]}}